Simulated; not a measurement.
{"formula": "Sc2RhCuGa4", "space_group": "Amm2", "property": "surface energy and work function", "of": {"face": "(1 0 2)", "terminations": ["half a plane of Sc, with Sc at 0.70 Å and 2 Ga at 1.51 Å beneath it as cut", "half a plane of Sc, with Ga at 0.76 Å beneath it as cut"]}, "method": {"name": "r²SCAN on a slab", "program": "dft", "known_error": "In our r²SCAN tests, work functions were 0.2 eV too low on average and up to 0.7 (37 faces of 16 crystals), and five elements' mean surface energies within 21% of measurement; compounds' are untested."}, "notes": ["The surface stress is rough: in our test on one face of a metal, it went from 0.8 to 1.9 N/m with the mesh and the thickness.", "The cut leaves half of one plane on each side, and a face that ends in a whole plane can have very different values.", "The slab's two sides differ, so its energy and stress are their means, and any pair of numbers is in the order of the terminations.", "The slab is bare and stoichiometric. A learned potential (PET-OMat) chose its cut and starting positions, from which r²SCAN relaxed it, with its middle held. A reconstruction may have been missed, and no other thickness was tried."], "structure": {"cell": {"a": 6.494, "b": 4.118, "c": 9.677}, "sites": [["Sc", "2a", 0, 0, 0], ["Sc", "2b", 0.5, 0, 0.1598], ["Rh", "2a", 0, 0, 0.2842], ["Cu", "2b", 0.5, 0, 0.8738], ["Ga", "4c", 0.2032, 0, 0.7106], ["Ga", "4c", 0.3043, 0, 0.4472]], "relaxed_in": "r²SCAN", "starting_structure": "a calculated one from the Open Quantum Materials Database", "slab": {"atoms": 48, "thickness_A": 11.6, "surface_cell": {"a": 4.12, "b": 16.2, "gamma": 90.0}}}, "values": {"mean_surface_energy_J_per_m2": 1.58, "work_function_eV": [3.2, 4.14], "mean_tensile_surface_stress_averaged_over_directions_N_per_m": 1.0, "outer_atoms_move_out_from_slab_middle_A": [{"Sc": -0.36}, {"Sc": -0.19}]}, "ground_state": {"method": "r²SCAN", "program": "dft", "energy_above_hull_meV_per_atom": 1, "magnetic_order": "none"}, "notes_on_the_results": {"notes": ["The cut breaks 27.0 Sc–Ga (2.86 to 3.18 Å), 6.0 Sc–Rh (2.93 Å), 4.5 Sc–Cu (2.77 to 2.92 Å), 3.0 Cu–Ga (2.49 Å), 3.0 Ga–Ga (2.63 Å), 3.0 Rh–Ga (2.53 Å) and 3.0 Sc–Sc (3.60 Å) bonds per nm², for the two new faces together.", "Another cut of this face gives 1.52 J/m², as the mean of its two sides."]}, "run_times": {"this_property": ["The learned potential PET-OMat, first guess at the structure, which DFT may not use (8 atoms): 5 s on 4 vCPUs (AMD EPYC).", "The learned potential PET-OMat, screening and relaxations of candidate slabs, 3 runs (at most 112 atoms): from 46 s (1 face) to 5.0 min (13 faces) on 16 vCPUs, summing to 6.7 min.", "r²SCAN relaxation in a fixed cell, 5 runs (cell with vacuum, 5 steps): from 30 s (16 atoms, 81 k-points) to 1.9 min (48 atoms, 27 k-points) on 16 vCPUs (Intel Xeon), summing to 6.6 min.", "r²SCAN single point, 10 runs: from 26 s (8 atoms, 1,764 k-points) to 2.7 min (16 atoms, 952 k-points) on 16 vCPUs (Intel Xeon), summing to 14 min.", "Together these used 7.2 vCPU-hours.", "These runs were for 5 cuts of its faces together."]}}